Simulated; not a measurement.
{"formula": "Tb5Br8", "space_group": "C2/m", "property": "magnetic ground state among collinear orders", "method": {"name": "r²SCAN+rVV10", "program": "our DFT code", "known_error": "On oxides and halides that come out as metals without a U in our tests, it told rightly whether a magnet has a net moment or is an antiferromagnet in 25 of 44, and gave moments to 32 of 38 that have no magnetic order. Its competing phases and elements may have used one too. Put on one zero, their energies agreed within 0.13 meV per atom in nine of ten, but about one magnetic run in fifty ended in another state."}, "notes": ["The moments are spins alone, and a site's is that within a sphere whose radius is about 0.4 of its atom's shortest bond.", "A label such as Tb2 counts that element's sites, in the structure's order.", "The polarisation is averaged over about 0.1 eV.", "Tb is calculated as trivalent, with its 4f electrons held in the core, so their moment and levels are left out. Its PAW file is pslibrary's, regenerated with an added f projector that was set by agreement with VASP.", "Without a U, r²SCAN+rVV10 can turn an insulating oxide or halide with moments into a metal.", "r²SCAN+rVV10 can give a metal moments that are too large, or that the real one lacks, and can choose the wrong order."], "caution": "Some of these results are doubtful; see the notes after them.", "structure": {"cell": {"a": 19.773, "b": 3.87, "c": 13.875, "beta": 132.05}, "sites": [["Tb", "2a", 0, 0, 0], ["Tb", "4i", 0.149, 0, 0.662], ["Tb", "4i", 0.4835, 0, 0.6248], ["Br", "4i", 0.0381, 0, 0.2356], ["Br", "4i", 0.2901, 0, 0.4214], ["Br", "4i", 0.3251, 0, 0.1599], ["Br", "4i", 0.3613, 0, 0.8978]], "relaxed_in": "r²SCAN+rVV10", "starting_structure": "a calculated one from the Materials Project"}, "values": {"magnetic_order_without_4f_moments": "ferrimagnetic", "kind_of_order_is_decided_in_this_method": false, "net_moment_without_4f_moments_μB_per_formula_unit": 0.5, "magnetisation_without_4f_moments_T": 0.015, "site_moments_without_4f_moments_μB": {"Tb2": [0.38, -0.25], "Tb3": 0.03}, "spin_polarisation_at_fermi_level_percent_without_4f_moments": 78, "list_of_orders": [{"order": "parallel spins (0.4 μB on only 1/4 of the Tb)", "energy_meV_per_magnetic_atom": -69}, {"order": "the ground state's order (spins opposed in none of the Tb2–Tb2 pairs at 3.85 Å and all at 4.45 Å)", "energy_meV_per_magnetic_atom": -68}, {"order": "parallel spins (0.3 μB on only 1/4 of the Tb)", "energy_meV_per_magnetic_atom": -7.6}, {"order": "parallel spins", "energy_meV_per_magnetic_atom": 0}]}, "ground_state": {"method": "r²SCAN+rVV10", "program": "our DFT code", "energy_above_hull_meV_per_atom": 61}, "notes_on_the_results": {"notes": ["By their coarse meshes of k-points, the list's energies can be several meV off.", "Its only moments lie outside the 4f shells of Tb. The real crystal's order would be set by the 4f moments, which are left out.", "The magnetic order is undecided, since the lowest states are too close to rank with confidence. One of them has a net moment of 1.5 μB per formula unit, and the values are for another. Spins are parallel out to 3.87 Å, and opposed in all of the Tb2–Tb2 pairs at 4.41 Å and in all at 5.87 Å.", "This is the lowest state found from 27 collinear starts. The list's distances and energies, per magnetic atom, are from rougher runs with fewer k-points, on the structure relaxed from parallel spins. With the two compared states relaxed and with the full k-points, this state lies 1.3 meV per magnetic atom below parallel spins. The list leaves out further states, from −55 up. The atoms that count as magnetic here are 2/5 of the Tb.", "In its magnetic order, a distortion shifts atoms by up to 0.01 Å, which is averaged out in the structure that is given.", "It isn't a half-metal: the majority spin has a gap of 0.21 eV, but the Fermi level lies 0.29 eV above it."]}}